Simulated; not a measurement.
{"formula": "NdNiAl", "space_group": "P-62m", "property": "surface energy and work function", "of": {"face": "(0 0 0 1)", "terminations": ["Ni2Al3, with Nd3Ni at 2.03 Å beneath it as cut", "Nd3Ni, with Ni2Al3 at 2.03 Å beneath it as cut"]}, "method": {"name": "r²SCAN on a slab", "program": "our DFT code", "known_error": "In our r²SCAN tests, work functions were 0.2 eV too low on average and up to 0.7 (37 faces of 16 crystals), and five elements' mean surface energies within 21% of measurement; compounds' are untested."}, "notes": ["The slab has no spin, so any moment that Ni would take up at the face is left out.", "The surface stress is rough: in our test on one face of a metal, it went from 0.8 to 1.9 N/m with the mesh and the thickness.", "The cut breaks 21.1 Nd–Al (3.21 to 3.27 Å), 14.1 Nd–Ni (2.92 Å) and 7.0 Ni–Al (2.58 Å) bonds per nm², for the two new faces together.", "The slab's two sides differ, so its energy and stress are their means, and any pair of numbers is in the order of the terminations.", "The slab is bare and stoichiometric. A learned potential (PET-OMat) chose its cut and starting positions, from which r²SCAN relaxed it, with its middle held. A reconstruction may have been missed, and no other thickness was tried.", "The remaining notes are on the crystal's structure and ground state.", "A real form can lie above another if it is made at high pressure or temperature. DFT can also misrank two forms, as r²SCAN puts rutile above anatase, and hcp Co above bcc.", "Nd is calculated as trivalent, with its 4f electrons held in the core, so their moment and levels are left out. Its PAW file is pslibrary's, regenerated with an added f projector that was set by agreement with VASP."], "caution": "The crystal's structure or ground state is in some doubt; see the notes after the results.", "structure": {"cell": {"a": 7.017, "c": 4.065}, "sites": [["Nd", "3f", 0.4202, 0, 0], ["Ni", "1a", 0, 0, 0], ["Ni", "2d", "1/3", "2/3", 0.5], ["Al", "3g", 0.7745, 0, 0.5]], "relaxed_in": "r²SCAN", "starting_structure": "a calculated one from the Materials Project", "slab": {"atoms": 27, "thickness_A": 12.2, "surface_cell": {"a": 7.02, "b": 7.02, "gamma": 120.0}}}, "values": {"mean_surface_energy_J_per_m2": 1.56, "work_function_eV": [4.53, 3.06], "mean_tensile_surface_stress_averaged_over_directions_N_per_m": 0.7, "outer_atoms_move_out_from_slab_middle_A": [{"Ni": -0.09, "Al": -0.05}, {"Nd": -0.16, "Ni": -0.34}]}, "ground_state": {"method": "r²SCAN", "program": "our DFT code", "energy_above_hull_meV_per_atom": 7, "magnetic_order_without_4f_moments": "none"}, "notes_on_the_results": {"notes": ["The remaining notes are on the crystal's structure and ground state.", "The crystal lies 7 meV per atom above another structure of this formula, one built by analogy with a form of LaNiAl, in space group Pnma."]}, "run_times": {"this_property": ["The learned potential PET-OMat, first guess at the structure, which DFT may not use (9 atoms): 13 s on 4 vCPUs (AMD EPYC).", "The learned potential PET-OMat, screening and relaxations of candidate slabs, 3 runs (at most 112 atoms): from 24 s (1 face) to 3.5 min (11 faces) on 16 vCPUs, summing to 4.7 min.", "Our DFT code, r²SCAN relaxation in a fixed cell, 3 runs (27 atoms, cell with vacuum): from 26 s (27 k-points, 6 steps) to 55 s (54 k-points, 5 steps) on 16 vCPUs (AMD EPYC), summing to 1.9 min.", "Our DFT code, r²SCAN single point, 4 runs: from 31 s (9 atoms, 1,024 k-points) to 1.9 min (9 atoms, 1,232 k-points) on 4 vCPUs, summing to 5.5 min.", "Our DFT code, r²SCAN single point, 2 runs (27 atoms, cell with vacuum): 24 s (64 k-points) and 51 s (112 k-points) on 16 vCPUs (AMD EPYC).", "Together these used 2.5 vCPU-hours.", "These runs were for 3 cuts of its faces together."]}}